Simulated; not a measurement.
{"formula": "Y2Ir2Cu", "space_group": "Immm", "property": "plasma frequency and Fermi velocity", "method": {"name": "r²SCAN", "program": "The DFT code and BoltzTraP2 26.3.1", "known_error": "In our tests on 28 metals, its plasma frequencies missed the measured ones by 13% in the median and were mostly too high, most of all in the magnets Fe and FeSn, at 1.7 and 2.6 times the measured."}, "notes": ["BoltzTraP2 interpolated the bands from 331 irreducible k-points. The sums over the Fermi surface are at 300 K, without spin–orbit coupling. The plasma frequency is Drude's, unscreened. All electrons are taken to have one mean free path λ, which isn't calculated. Correlations that make electrons heavier are left out."], "values": {"plasma_frequency_eV": 3.92, "rms_fermi_velocity_1e5_m_per_s": 4.5, "resistivity_times_mean_free_path_1e-16_ohm_m2": 16.0, "lowest_plasma_frequency_eV": 3.74, "highest_plasma_frequency_eV": 4.15, "resistivity_times_mean_free_path_along_best_axis_1e-16_ohm_m2": 14.5, "resistivity_times_mean_free_path_along_worst_axis_1e-16_ohm_m2": 17.3}, "structure": {"cell": {"a": 4.189, "b": 5.681, "c": 8.195}, "sites": [["Y", "4i", 0, 0, 0.2944], ["Ir", "4g", 0, 0.2707, 0], ["Cu", "2b", 0, 0.5, 0.5]], "relaxed_in": "r²SCAN", "starting_structure": "a calculated one from the Alexandria database"}, "ground_state": {"method": "r²SCAN", "program": "dft", "energy_above_hull_meV_per_atom": 0, "magnetic_order": "none"}, "notes_on_the_results": {"notes": ["The plasma frequency is 4.15 eV along b, 3.86 along a and 3.74 along c, with a root mean square of 3.92. On their own k-mesh, these sums have 0.57 states per eV and atom at the Fermi level.", "The resistivity times λ is 14.5 × 10⁻¹⁶ Ω m² along b, 16.4 along a and 17.3 along c, with a harmonic mean of 16.0."]}, "run_times": {"this_property": ["r²SCAN single point with band energies, 3 runs (5 atoms, 576 k-points): from 17 s (bands at 136 k-points) to 23 s (bands at 320 k-points) on 4 vCPUs (AMD EPYC), summing to 61 s.", "BoltzTraP2, band interpolation and Boltzmann transport, 2 runs (5 atoms, 4 bands): 9 s (136 irreducible k-points) and 10 s (331 irreducible k-points) on 4 vCPUs (AMD EPYC).", "Together these used 5.3 vCPU-minutes."]}}